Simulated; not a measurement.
{"formula": "Mg8Pd2Au", "space_group": "C2/m", "property": "relaxed structure and formation energy", "method": {"name": "r²SCAN", "program": "dft", "known_error": "On alloys and other crystals with few anions or none in our tests, it missed measured formation enthalpies by 0.05 eV per atom and volumes by 1.5% on average. Its competing phases and elements may have used any of our builds. Put on one zero, their energies agreed within 0.13 meV per atom in nine of ten, but about one magnetic run in fifty ended in another state."}, "notes": ["A learned potential took the relaxation's first steps, and DFT finished it. No distortion of lower symmetry was looked for, except any that an order of spins or orbitals brings, so the crystal may be unstable against one.", "The values with spin–orbit coupling rest on a further run, with no atom moved. All the others leave it out.", "The hull is built from a list of measured and predicted phases of these elements, in the same method. Most of those were relaxed by a learned potential and then loosely by DFT, which in a few left the potential's cell as it was.", "In our tests the cohesive energies of 22 transition metals missed by 0.4 eV per atom on average, and a compound carries its elements' errors in proportion.", "The states at the Fermi level are averaged over about 0.1 eV.", "A label such as Mg1 counts that element's sites, in the structure's order.", "The formation energy is relative to hcp Mg, fcc Pd (ferromagnetic in r²SCAN, unlike the real metal; the moments lower that metal by about 10 meV per Pd atom) and fcc Au.", "Our list of phases has no other structure of this formula, so none was compared."], "structure": {"cell": {"a": 15.266, "b": 4.533, "c": 6.488, "beta": 111.31}, "sites": [["Mg", "4i", 0.1062, 0, 0.4478], ["Mg", "4i", 0.1687, 0, 0.9371], ["Mg", "4i", 0.3118, 0, 0.7304], ["Mg", "4i", 0.4754, 0, 0.2352], ["Pd", "4i", 0.316, 0, 0.3218], ["Au", "2a", 0, 0, 0]], "relaxed_in": "r²SCAN", "before_relaxation": {"source": "a calculated one from the Alexandria database", "space_group": "C2/m", "cell": {"a": 15.348, "b": 4.536, "c": 6.634, "beta": 112.3}, "sites": [["Mg", "4i", 0.1049, 0, 0.4488], ["Mg", "4i", 0.1695, 0, 0.9348], ["Mg", "4i", 0.3122, 0, 0.7293], ["Mg", "4i", 0.4752, 0, 0.2363], ["Pd", "4i", 0.3164, 0, 0.3241], ["Au", "2a", 0, 0, 0]]}}, "values": {"formation_energy_eV_per_atom": -0.428, "energy_above_hull_meV_per_atom": 28, "cohesive_energy_eV_per_atom": 2.73, "band_gap_eV": 0.0, "states_at_fermi_level_per_eV_per_atom": 0.35, "unenhanced_sommerfeld_coefficient_mJ_per_K2_per_mol_of_atoms": 0.82, "density_g_per_cm3": 4.8, "volume_Å3_per_atom": 19.01, "magnetic_order": "none", "formation_energy_with_spin_orbit_eV_per_atom": -0.431, "band_gap_with_spin_orbit_eV": 0.0, "states_at_fermi_level_with_spin_orbit_per_eV_per_atom": 0.35, "dimensions_of_bonding": 3, "is_polar": false, "nearest_neighbours_Å": {"Mg–Pd": 2.68, "Mg–Au": 2.75}, "neighbours": {"Mg1": "2 Pd at 2.74 Å, 1 Au at 2.77 Å and 9 Mg (6 at 2.96 to 3.01 and 3 at 3.55 to 3.58 Å)", "Mg2": "3 Pd (1 at 2.68 and 2 at 2.88 Å), 1 Au at 2.75 Å and 8 Mg at 2.95 to 3.24 Å [distorted cuboctahedron]", "Mg3": "3 Pd (1 at 2.68 and 2 at 2.93 Å) and 8 Mg at 2.95 to 3.32 Å", "Mg4": "1 Pd at 2.69 Å, 2 Au at 2.83 Å and 8 Mg at 3.00 to 3.40 Å", "Pd": "9 Mg at 2.68 to 2.93 Å", "Au": "8 Mg (2 at 2.75, 2 at 2.77 and 4 at 2.83 Å) [cube]"}, "lowest_mixture_of_other_formulas": [{"formula": "Mg5Pd2", "space_group": "P6_3/mmc", "share_of_atoms": 0.636, "formation_energy_eV_per_atom": -0.468, "structure_is_from": "the Materials Project"}, {"formula": "Mg3Au", "space_group": "P6_3cm", "share_of_atoms": 0.364, "formation_energy_eV_per_atom": -0.434, "structure_is_from": "the Materials Project"}], "energy_above_that_mixture_meV_per_atom": 28}, "notes_on_the_results": {"notes": ["The relaxed crystal is itself among the listed phases, one from Alexandria.", "No moments survive from a start with parallel spins."]}, "run_times": {"relaxation_and_ground_state": ["The learned potential PET-MAD, first guess at the structure, which DFT may not use (11 atoms): 12 s on 4 vCPUs (Intel Xeon).", "r²SCAN single point, 2 runs (11 atoms): 14 s (160 k-points, light settings) and 16 s (48 k-points, spin-polarised) on 4 vCPUs (AMD EPYC).", "r²SCAN single point, 2 runs (11 atoms): 8 s (160 k-points, spin-polarised, light settings) and 12 s (480 k-points) on 16 vCPUs (AMD EPYC).", "r²SCAN relaxation, 2 runs (11 atoms): 15 s (200 k-points, 6 steps) and 22 s (480 k-points, 5 steps) on 16 vCPUs (AMD EPYC).", "r²SCAN single point with band energies (11 atoms, 243 k-points, bands at 296 k-points): 10 s on 16 vCPUs (AMD EPYC).", "r²SCAN single point with density of states (11 atoms, 135 k-points, 1,080-point k-mesh for the density of states): 11 s on 16 vCPUs (AMD EPYC).", "r²SCAN+SOC single point with density of states (11 atoms, 135 k-points, 1,080-point k-mesh for the density of states): 42 s on 16 vCPUs (AMD EPYC).", "Together these used 35 vCPU-minutes."]}}